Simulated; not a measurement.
{"formula": "Ca5CuGa4", "space_group": "P4/mmm", "property": "electric field gradients and quadrupole couplings", "method": {"name": "r²SCAN", "program": "dft", "known_error": "In our tests on 74 crystals, 83 quadrupole couplings of various elements lay typically 10% from the measured ones, and within 25% four times in five, though small ones can be far off."}, "notes": ["The gradients are for atoms at rest. Vzz is the tensor's principal value of largest size. A coupling is the size of eQVzz/h, for the isotope's tabulated quadrupole moment Q (Stone, IAEA, INDC(NDS)-0833, 2021). A site's number counts its element's sites in the structure's order."], "caution": "Some of these results are doubtful; see the notes after them.", "structure": {"cell": {"a": 3.628, "c": 18.119}, "sites": [["Ca", "1a", 0, 0, 0], ["Ca", "2g", 0, 0, 0.2017], ["Ca", "2g", 0, 0, 0.4034], ["Cu", "1d", 0.5, 0.5, 0.5], ["Ga", "2h", 0.5, 0.5, 0.1028], ["Ga", "2h", 0.5, 0.5, 0.3016]], "relaxed_in": "r²SCAN", "starting_structure": "a calculated one from the Alexandria database"}, "values": {"sites": {"Ca1": {"Vzz_1e21_V_per_m2": -0.25, "asymmetry": 0.0, "isotope": "43Ca", "quadrupole_coupling_size_MHz": 0.247, "highest_NQR_line_MHz": 0.053}, "Ca2": {"Vzz_1e21_V_per_m2": null}, "Ca3": {"Vzz_1e21_V_per_m2": -0.33, "asymmetry": 0.0, "isotope": "43Ca", "quadrupole_coupling_size_MHz": 0.329, "highest_NQR_line_MHz": 0.071}, "Cu": {"Vzz_1e21_V_per_m2": -0.54, "asymmetry": 0.0, "Vzz_axis": "along c", "isotope": "63Cu", "quadrupole_coupling_size_MHz": 2.86, "highest_NQR_line_MHz": 1.43}, "Ga1": {"Vzz_1e21_V_per_m2": null}, "Ga2": {"Vzz_1e21_V_per_m2": -0.69, "asymmetry": 0.0, "isotope": "69Ga", "quadrupole_coupling_size_MHz": 2.86, "highest_NQR_line_MHz": 1.43}}}, "ground_state": {"method": "r²SCAN", "program": "dft", "energy_above_hull_meV_per_atom": 86, "magnetic_order": "none"}, "notes_on_the_results": {"notes": ["In 10²¹ V/m², Vzz comes out as +0.18 (asymmetry 0.00) at Ca2 and −0.01 (asymmetry 0.00) at Ga1. That isn't given as a value, since it changes much with the k-points.", "At Cu, a coarser mesh of k-points changes the gradient by 18%.", "By Löwdin's projections, Cu's d orbitals hold 9.79 electrons, and dxy + dx²−y² − (dxz + dyz)/2 − dz² is 0.00, with z along the axis of Vzz. These counts move charge from anions to cations, so they compare only between sites with like neighbours, and to about 0.03 electron. A positive imbalance makes Vzz more positive, but uneven p orbitals, which aren't counted, often outweigh it.", "At Ca1, Ca3 and Ga2, a coarser mesh of k-points may change the gradient by up to a quarter, or by 0.04 × 10²¹ V/m² where it is small."]}, "run_times": {"this_property": ["r²SCAN single point with electric field gradients, 2 runs (10 atoms): 13 s (784 k-points) and 16 s (1,734 k-points) on 16 vCPUs (AMD EPYC).", "r²SCAN single point (10 atoms, 392 k-points): 36 s on 4 vCPUs (AMD EPYC).", "Together these used 10 vCPU-minutes."]}}